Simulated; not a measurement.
{"formula": "GdCo3B2", "space_group": "P6/mmm", "property": "magnetic ground state among collinear orders", "method": {"name": "r²SCAN", "program": "dft", "known_error": "On metals of V to Ni other than oxides and halides in our tests, it told rightly whether a magnet has a net moment or is an antiferromagnet in 82 of 96, made strong magnets' net moments 14% too large on average, and gave moments to 13 of 22 that have no magnetic order. Its competing phases and elements may have used one too. Put on one zero, their energies agreed within 0.13 meV per atom in nine of ten, but about one magnetic run in fifty ended in another state."}, "notes": ["The moments are spins alone, and a site's is that within a sphere whose radius is about 0.4 of its atom's shortest bond.", "r²SCAN puts the magnetic metals Cr, Fe and Co too low in energy beside many of their compounds, so one that has been made can seem unstable, most of all where that element is among its competing phases.", "r²SCAN can give a metal moments that are too large, or that the real one lacks, and can choose the wrong order."], "caution": "Some of these results are doubtful; see the notes after them.", "values": {"magnetic_order": "antiferromagnetic", "kind_of_order_is_decided_in_this_method": false, "net_moment_μB_per_formula_unit": 0.0, "site_moments_μB": {"Gd": [7.05, -7.05], "Co": [0.63, -0.63]}, "list_of_orders": [{"order": "the ground state's order (spins opposed in 2/3 of the Co–Co pairs at 2.53 Å, 1/3 at 4.38 Å, none of the Gd–Gd pairs at 2.94 Å and 2/3 of the Co–Gd pairs at 2.92 Å)", "energy_meV_per_magnetic_atom": -5.6}, {"order": "spins opposed in 2/3 of the Co–Co pairs at 2.53 Å, 2/3 at 4.38 Å, none of the Gd–Gd pairs at 2.94 Å and 2/3 of the Co–Gd pairs at 2.92 Å", "energy_meV_per_magnetic_atom": -3.6}, {"order": "spins opposed in 2/3 of the Co–Co pairs at 2.53 Å, 1/3 at 4.38 Å, none of the Gd–Gd pairs at 2.94 Å and 1/3 of the Co–Gd pairs at 2.92 Å", "energy_meV_per_magnetic_atom": -2.5}, {"order": "Co opposed to Gd (spins opposed in none of the Co–Co pairs at 2.53 Å, none at 4.38 Å, none of the Gd–Gd pairs at 2.94 Å and all of the Co–Gd pairs at 2.92 Å) (0.5 μB on Co)", "energy_meV_per_magnetic_atom": 0}]}, "measured": ["The measured net moment is 6.54 μB per formula unit, extrapolated to 0 K and infinite field, at 4.2 K, by magnetometry, on a polycrystal (Burzo and Vlaic, Journal of Magnetism and Magnetic Materials, 2024).", "A measured moment includes the orbital part, which a calculation without spin–orbit coupling leaves out.", "Measured: saturation moment per atom 1.07 μB.", "Measured: saturation moment per atom 1.15 μB.", "Measured: saturation moment per atom 1.08 μB."], "structure": {"cell": {"a": 5.062, "c": 2.936}, "sites": [["Gd", "1a", 0, 0, 0], ["Co", "3g", 0.5, 0, 0.5], ["B", "2c", "1/3", "2/3", 0]], "relaxed_in": "r²SCAN", "starting_structure": "a measured one from the Crystallography Open Database"}, "ground_state": {"method": "r²SCAN", "program": "dft", "energy_above_hull_meV_per_atom": 36}, "notes_on_the_results": {"notes": ["By their coarse meshes of k-points, the list's energies can be several meV off.", "The magnetic order is undecided, since the lowest states are too close to rank with confidence. One of them has a net moment of 6.6 μB per formula unit, and the values are for another. Co spins are opposed in 2/3 of the Co–Co pairs at 2.53 Å and in none at 2.94 Å. Gd spins are parallel out to 2.94 Å, and opposed in 2/3 of the Gd–Gd pairs at 5.06 Å and in 2/3 at 5.85 Å. The spins form (110) layers 1.3 Å apart, two up and two down.", "This is the lowest state found from ten collinear starts. The list's distances and energies, per Gd or Co atom, are from rougher runs with fewer k-points, on the structure relaxed from parallel spins. With the two compared states relaxed and with the full k-points, this state lies 5.0 meV per Gd or Co atom below the state that parallel spins led to. Some spins of a parallel start turned over by themselves, so there is no relaxed parallel state to compare with. The list leaves out further states, from +1.0 up.", "By our own fit to the orders' energies, the couplings compete. So a non-collinear order, which this search leaves out, may be lower."]}}